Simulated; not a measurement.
{"formula": "Ta6CrRu", "space_group": "I4/mmm", "property": "orbital make-up of the electronic states", "method": {"name": "r²SCAN, with Löwdin's projections of the states", "program": "our DFT code", "known_error": "In our tests on 61 crystals, our DFT code and VASP agreed within 0.05 eV on a centre and 1 point on a share nine times in ten, but another choice of orbitals often changes a share by 10 to 60% of itself, and typically moves a centre by 0.1 eV, or by 0.3 for an early metal's d and 0.7 for a metal's p."}, "notes": ["Our DFT code projects the states on free atoms' orbitals, made orthogonal by Löwdin's method, and our own script averages over energy, so counts and shares are approximate.", "A shell's centre is the mean energy of the middle 80% of its filled states, over all its element's atoms, and its marks are the means around their 10% and 90% points. Its count includes its share of the bonds, so a formally empty shell has one too.", "Energies are from the Fermi level, and states are counted down to −12 eV, or −17 for Ta 5d and Cr 3d. A shell may have gaps between its marks, so its centre is a mean and needn't be a level. Weight in a distant band can pull a mark far out, and the centre too.", "Densities of states are of both spins, and are converged to about 5%, except beside narrow peaks and in dips. Those at the Fermi level are averaged over about 0.1 eV, so beside a steep edge they take in its tail.", "The rest of the states lies in shells that aren't named, such as most elements' outer s, or in no orbital, as between the atoms. Most metals' empty p shells aren't projected on, so their neighbours' counts and shares take in part of that weight.", "These states are calculated without spin–orbit coupling, which would split Ta 5d.", "The remaining notes are on the crystal's structure and ground state.", "r²SCAN puts the magnetic metals Cr, Fe and Co too low in energy beside many of their compounds, so one that has been made can seem unstable, most of all where that element is among its competing phases."], "structure": {"cell": {"a": 4.492, "c": 13.161}, "sites": [["Ta", "4e", 0, 0, 0.2474], ["Ta", "8g", 0, 0.5, 0.1175], ["Cr", "2a", 0, 0, 0], ["Ru", "2b", 0, 0, 0.5]], "relaxed_in": "r²SCAN", "starting_structure": "a calculated one from the Alexandria database"}, "values": {"filled_shells": {"Ta 5d": {"electrons_per_atom": 4.0, "centre_eV": -2.12, "lower_mark_eV": -4.3, "upper_mark_eV": -0.5}, "Cr 3d": {"electrons_per_atom": 5.3, "centre_eV": -1.3, "lower_mark_eV": -3.4, "upper_mark_eV": -0.4}, "Ru 4d": {"electrons_per_atom": 7.2, "centre_eV": -3.18, "lower_mark_eV": -4.5, "upper_mark_eV": -1.4}}, "states_at_the_fermi_level_per_eV_per_atom": 0.57, "mean_states_per_eV_per_atom_in_ranges_from_the_fermi_level": {"−1.5 to 0 eV": 1.26, "−0.3 to 0 eV": 0.79, "0 to 0.3 eV": 0.51, "0 to 1.5 eV": 0.61}, "shares_at_the_fermi_level_percent": {"Ta 5d": 63, "Cr 3d": 15, "Ru 4d": 5, "the rest": 18}, "states_at_the_fermi_level_per_eV_per_atom_of_its_element": {"Ta 5d": 0.48, "Cr 3d": 0.66, "Ru 4d": 0.21}}, "ground_state": {"method": "r²SCAN", "program": "our DFT code", "energy_above_hull_meV_per_atom": 33, "magnetic_order": "none"}, "notes_on_the_results": {"notes": ["Within 1.5 eV of the Fermi level the density of states, per eV and atom and averaged over about 0.1 eV, is highest (1.53) at −0.65 eV. Within 1.5 eV of the Fermi level it is lowest (0.43) at +0.40 eV."]}, "run_times": {"this_property": ["Our DFT code, r²SCAN single point with density of states (8 atoms, 8×8×8 k-mesh, 16×16×16 k-mesh for the density of states): 17 s on 16 vCPUs (AMD EPYC)."]}}